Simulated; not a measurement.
{"formula": "Tl2SiS3", "space_group": "P-1", "property": "dielectric response", "method": {"name": "r²SCAN perturbation theory for the field, and r²SCAN+rVV10 finite displacements for the vibrations, at 0 K", "program": "dft", "known_error": "In our tests against measurements, in r²SCAN, electronic permittivities of main-group and closed-shell compounds were typically 4% too high (65 crystals), and static ones under 20 were 4% off (85, mostly measured at room temperature)."}, "notes": ["The indices and the reflectance, at normal incidence, hold well below the gap and above the vibrations, and the polarisability is by Clausius and Mossotti's relation. A single permittivity is a mean over directions, and the single index and the reflectance follow from the mean electronic permittivity. The principal indices are listed lowest first, and the birefringence is their spread.", "Tensors have x along a and y in the plane of a and b, and a Born tensor is that of the atom at its site's listed position, with a row for each direction of the field. An element's sites are numbered in the structure's order.", "The listed frequencies are harmonic, at Γ and transverse, with each degenerate set given once. Stability away from Γ wasn't calculated.", "The values leave out spin–orbit coupling.", "The remaining notes are on the crystal's structure and ground state.", "The gap in r²SCAN+rVV10 is typically 20 to 30% too narrow, by our tests.", "With spin–orbit coupling a gap in r²SCAN+rVV10 is usually too narrow, so it needn't be nearer the real one than the gap without."], "caution": "The crystal's structure or ground state is in some doubt; see the notes after the results.", "structure": {"cell": {"a": 6.549, "b": 6.681, "c": 8.328, "alpha": 68.2, "beta": 90.86, "gamma": 68.52}, "sites": [["Tl", "2i", 0.0592, 0.1115, 0.1713], ["Tl", "2i", 0.3112, 0.2574, 0.6098], ["Si", "2i", 0.4538, 0.4318, 0.1789], ["S", "2i", 0.1277, 0.5076, 0.2269], ["S", "2i", 0.2996, 0.7474, 0.5977], ["S", "2i", 0.479, 0.7511, 0.9962]], "relaxed_in": "r²SCAN+rVV10", "starting_structure": "a calculated one from the Materials Project"}, "values": {"static_permittivity": 17.8, "electronic_permittivity": 6.28, "ionic_permittivity": 11.5, "refractive_index": 2.51, "principal_refractive_indices": [2.427, 2.452, 2.634], "birefringence": 0.207, "reflectance_below_the_gap": 0.184, "electronic_polarisability_Å3_per_formula_unit": 23.6, "static_permittivity_tensor": [[16.0, 2.2, -3.1], [2.2, 17.3, 2.4], [-3.1, 2.4, 20.1]], "electronic_permittivity_tensor": [[6.01, -0.02, -0.33], [-0.02, 6.02, 0.07], [-0.33, 0.07, 6.81]], "born_charges_e": [{"site": "Tl1", "mean": 2.01, "tensor": [[1.92, 0.15, -0.03], [0.07, 2.04, 0.03], [-0.03, -0.01, 2.08]]}, {"site": "Tl2", "mean": 2.02, "tensor": [[1.65, 0.11, -0.33], [0.12, 2.01, 0.18], [-0.4, 0.26, 2.4]]}, {"site": "Si", "mean": 2.52, "tensor": [[2.8, -0.56, -0.25], [-0.3, 1.4, 0.05], [-0.31, -0.04, 3.35]]}, {"site": "S1", "mean": -2.36, "tensor": [[-2.62, 0.08, -0.05], [0.09, -1.77, 0.14], [0.36, 0.02, -2.7]]}, {"site": "S2", "mean": -2.37, "tensor": [[-2.33, 0.18, 0.1], [0.16, -2.12, -0.19], [-0.16, -0.1, -2.66]]}, {"site": "S3", "mean": -1.81, "tensor": [[-1.42, 0.04, 0.57], [-0.14, -1.56, -0.2], [0.54, -0.14, -2.45]]}], "infrared_active_frequencies_cm-1": [35, 42, 44, 65, 77, 92, 119, 124, 186, 220, 239, 378, 490, 510, 565], "permittivity_that_each_adds": [0.01, 1.29, 0.41, 3.64, 2.21, 2.12, 0.22, 0.32, 0.24, 0.36, 0.09, 0.04, 0.32, 0.07, 0.18], "other_optical_frequencies_cm-1": [33, 35, 38, 41, 45, 52, 77, 100, 115, 160, 175, 201, 228, 276, 382, 404, 552, 565], "highest_polar_longitudinal_frequency_cm-1": 590}, "ground_state": {"method": "r²SCAN+rVV10", "program": "dft", "energy_above_hull_meV_per_atom": 0, "magnetic_order": "none"}, "notes_on_the_results": {"notes": ["Of the 11.5 that the ions add to the mean permittivity, 3.64 comes from the vibration at 65 cm⁻¹ (kinetic energy 60% S, 23% Tl and 16% Si), 2.21 from that at 77 cm⁻¹ (56% S, 29% Tl and 14% Si) and 2.12 from that at 92 cm⁻¹ (52% S, 34% Tl and 15% Si). The lowest vibration that adds 0.1 or more is at 42 cm⁻¹ (87% Tl), and adds 1.29. The polar vibrations' mean frequency, weighted by what each adds and taken over inverse squares, is 68 cm⁻¹.", "The lowest optical vibration's kinetic energy is 95% Tl, and the highest one's 66% Si and 34% S.", "The structure's symmetry forbids piezoelectricity.", "The remaining notes are on the crystal's structure and ground state.", "Learned potentials relaxed some other structures of this formula and put them higher, and DFT didn't calculate them, so one may still be lower."]}, "run_times": {"this_property": ["r²SCAN+rVV10 finite-difference Γ-point phonons with their ground state (12 atoms, 48 k-points): 1.8 min on 16 vCPUs (AMD EPYC).", "r²SCAN DFPT permittivity and Born charges with their ground state (12 atoms, 48 k-points, further k-points of its own for the field's response): 36 s on 16 vCPUs (AMD EPYC).", "Together these used 38 vCPU-minutes."]}}